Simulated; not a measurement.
{"formula": "CaCoNiB2", "space_group": "I-4m2", "property": "relaxed structure and formation energy", "method": {"name": "r²SCAN", "program": "dft", "known_error": "On alloys and other crystals with few anions or none in our tests, it missed measured formation enthalpies by 0.05 eV per atom and volumes by 1.5% on average. Its competing phases and elements may have used any of our builds. Put on one zero, their energies agreed within 0.13 meV per atom in nine of ten, but about one magnetic run in fifty ended in another state."}, "notes": ["A learned potential took the relaxation's first steps, and DFT finished it. No distortion of lower symmetry was looked for, except any that an order of spins or orbitals brings, so the crystal may be unstable against one.", "The hull is built from a list of measured and predicted phases of these elements, in the same method. Most of those were relaxed by a learned potential and then loosely by DFT, which in a few left the potential's cell as it was.", "In our tests the cohesive energies of 22 transition metals missed by 0.4 eV per atom on average, and a compound carries its elements' errors in proportion.", "The states at the Fermi level are averaged over about 0.1 eV.", "Our list of phases has no other structure of this formula, so none was compared.", "r²SCAN puts the magnetic metals Cr, Fe and Co too low in energy beside many of their compounds, so one that has been made can seem unstable, most of all where that element is among its competing phases. In our tests, the formation energies of CoSb, Co₂P, Zr₂Co, HfCo₂, FeGe, FeSi and Cr₃Si lay about 0.1 to 0.2 eV per atom above measured ones, but those of Pt's alloys with Cr or Fe (CrPt₃, FePt, FePt₃ and Fe₃Pt) lay about as far below."], "structure": {"cell": {"a": 3.494, "c": 10.032}, "sites": [["Ca", "2a", 0, 0, 0], ["Co", "2c", 0, 0.5, 0.25], ["Ni", "2d", 0, 0.5, 0.75], ["B", "4e", 0, 0, 0.3417]], "relaxed_in": "r²SCAN", "before_relaxation": {"source": "a calculated one from the Alexandria database", "space_group": "I-4m2", "cell": {"a": 3.522, "c": 10.012}, "sites": [["Ca", "2a", 0, 0, 0], ["Co", "2c", 0, 0.5, 0.25], ["Ni", "2d", 0, 0.5, 0.75], ["B", "4e", 0, 0, 0.3437]]}}, "values": {"formation_energy_eV_per_atom": -0.331, "energy_above_hull_meV_per_atom": 48, "cohesive_energy_eV_per_atom": 5.1, "band_gap_eV": 0.0, "states_at_fermi_level_per_eV_per_atom": 0.33, "unenhanced_sommerfeld_coefficient_mJ_per_K2_per_mol_of_atoms": 0.77, "density_g_per_cm3": 4.86, "volume_Å3_per_atom": 12.25, "magnetic_order": "none", "dimensions_of_bonding": 3, "is_polar": false, "nearest_neighbours_Å": {"Co–B": 1.97, "Ni–B": 1.97, "Ca–B": 2.94}, "neighbours": {"Ca": "8 B at 2.94 Å, 4 Co at 3.06 Å, 4 Ni at 3.06 Å and 4 Ca at 3.49 Å [CaB₈ cube; 2 more B at 3.43 Å]", "Co": "4 B at 1.97 Å, 4 Ni at 2.47 Å and 4 Ca at 3.06 Å [CoB₄ tetrahedron, angles 103 to 124°]", "Ni": "4 B at 1.97 Å, 4 Co at 2.47 Å and 4 Ca at 3.06 Å [NiB₄ tetrahedron, angles 103 to 124°]", "B": "2 Co at 1.97 Å, 2 Ni at 1.97 Å and 4 Ca at 2.94 Å"}, "shortest_distances_of_other_pairs_Å": {"Co–Co": 3.49, "Ni–Ni": 3.49}, "lowest_mixture_of_other_formulas": [{"formula": "CaCo2B2", "space_group": "I4/mmm", "share_of_atoms": 0.5, "formation_energy_eV_per_atom": -0.346, "structure_is_from": "OQMD"}, {"formula": "CaNi2B2", "space_group": "C2/c", "share_of_atoms": 0.5, "formation_energy_eV_per_atom": -0.413, "structure_is_from": "our own calculations"}], "energy_above_that_mixture_meV_per_atom": 48}, "notes_on_the_results": {"notes": ["The formation energy is relative to fcc Ca, ferromagnetic fcc Co (lower in r²SCAN than its usual form), ferromagnetic fcc Ni and α-rhombohedral B.", "No lower state came from starting with parallel or opposed spins."]}, "run_times": {"relaxation_and_ground_state": ["The learned potential PET-OMat, first guess at the structure, which DFT may not use (5 atoms): 9 s on 4 vCPUs (AMD EPYC).", "r²SCAN single point, 9 runs: from 6 s (5 atoms, 512 k-points, light settings) to 21 s (10 atoms, 256 k-points, spin-polarised, light settings) on 4 vCPUs (AMD EPYC), summing to 98 s.", "r²SCAN single point (10 atoms, 288 k-points, spin-polarised, light settings): 13 s on 16 vCPUs (AMD EPYC).", "r²SCAN relaxation (5 atoms, 800 k-points, 6 steps): 15 s on 4 vCPUs (AMD EPYC).", "r²SCAN single point with band energies (5 atoms, 800 k-points, bands at 348 k-points): 17 s on 4 vCPUs (AMD EPYC).", "Together these used 13 vCPU-minutes."]}}